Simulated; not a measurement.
{"formula": "Mo2MnGaN", "space_group": "P4/mmm", "property": "Bader charges", "method": {"name": "r²SCAN, with Bader's analysis of the density", "program": "our DFT code", "known_error": "In our tests on over 100 crystals, our DFT code's and VASP's mean charges of an element differed by 0.01 e in the median, and by about 0.3 e at most, in perchlorates, where our DFT code's match a calculation with all the electrons."}, "notes": ["A Bader charge is not an oxidation state: in a salt it's usually smaller, and in an alloy it also counts how the atoms share the space.", "Our own script averages the atoms' charges, and gives any maximum of the density on a bond between two like atoms of a non-metal or metalloid to those atoms.", "Electrons between the atoms, as in an electride, count as an atom's unless the density has a maximum there.", "The remaining notes are on the crystal's structure and ground state.", "r²SCAN can give a metal moments that are too large, or that the real one lacks, and can choose the wrong order."], "values": {"mean_charges_e": {"Mo": 0.6, "Mn": 0.71, "Ga": -0.27, "N": -1.63}, "mean_basin_volumes_Å3": {"Mo": 15.2, "Mn": 10.9, "Ga": 15.6, "N": 8.4}}, "structure": {"cell": {"a": 4.133, "c": 3.823}, "sites": [["Mo", "2e", 0, 0.5, 0.5], ["Mn", "1a", 0, 0, 0], ["Ga", "1c", 0.5, 0.5, 0], ["N", "1b", 0, 0, 0.5]], "relaxed_in": "r²SCAN", "starting_structure": "a calculated one from the Alexandria database"}, "ground_state": {"method": "r²SCAN", "program": "our DFT code", "energy_above_hull_meV_per_atom": 128, "magnetic_order": "ferromagnetic"}, "run_times": {"this_property": ["Our DFT code, r²SCAN single point with Bader charges (5 atoms, 1,296 k-points, spin-polarised): 47 s on 4 vCPUs (AMD EPYC)."]}}